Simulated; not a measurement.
{"formula": "CdP2", "space_group": "P4_32_12", "property": "large polarons", "method": {"name": "r²SCAN, by Fröhlich's model and Feynman's solution of it, from the band masses, the Born charges and the vibrations at Γ", "program": "dft", "known_error": "In our tests on six simple semiconductors and halides, the electrons' coupling lay within 20% of the value that follows from measurements in five (listed by Devreese, arXiv:cond-mat/0004497) and was half of it in CuCl (whose measured phonon we took from memory), and holes, edges of d or f bands and compounds of Pb, Bi or Po weren't tested."}, "notes": ["Masses are in electron masses, at the polar phonons' energy from each band edge, and α is the Fröhlich coupling. The model leaves out short-range forces, which can trap a carrier whatever its α.", "Here k is in the reciprocal vectors of the cell that is given.", "The remaining notes are on the crystal's structure and ground state.", "The gap in r²SCAN is typically 20 to 30% too narrow, by our tests."], "structure": {"cell": {"a": 5.318, "c": 19.835}, "sites": [["Cd", "8b", 0.1264, 0.3478, 0.2016], ["P", "8b", 0.0202, 0.0231, 0.6261], ["P", "8b", 0.1925, 0.7147, 0.4348]], "relaxed_in": "r²SCAN", "starting_structure": "a calculated one from the Materials Project"}, "values": {"electron_frohlich_coupling": 0.327, "electron_polaron_binding_meV": 8.1, "electron_polaron_mass_m_e": 0.53, "hole_frohlich_coupling": 0.43, "hole_polaron_binding_meV": 11, "hole_polaron_mass_m_e": 0.93, "mean_longitudinal_polar_phonon_meV": 25}, "ground_state": {"method": "r²SCAN", "program": "dft", "energy_above_hull_meV_per_atom": 0, "magnetic_order": "none"}, "notes_on_the_results": {"notes": ["ε∞ is 8.91 and ε₀ is 10.7, and 1/ε∞ − 1/ε₀, as a mean over directions, is 0.0189. The longitudinal polar modes that screen most lie between 15 and 38 meV.", "Electrons, at a point near k = (0.07, 0.07, 0): the conductivity mass is 0.50, and α uses ⟨√m⟩² = 0.51. Summed over the polar modes, α is 0.33, and with a mean phonon of 25 meV the length √(ħ/2mω) is 17.4 Å. The polaron is bound by 8.1 meV, and its mass is 0.53.", "Holes, at a point near k = (0.27, 0.27, 0): the conductivity mass is 0.86, and α uses ⟨√m⟩² = 0.91. Summed over the polar modes, α is 0.43, and with a mean phonon of 25 meV the length √(ħ/2mω) is 13.1 Å. The polaron is bound by 10.6 meV, and its mass is 0.93. Another valley, 0.10 eV further from the gap, is left out."]}, "run_times": {"this_property": ["r²SCAN DFPT Γ-point phonons, permittivity and Born charges with their ground state (24 atoms, 32 k-points, 400-point k-mesh for the field's response in a reduced basis): 2.5 min on one H100 GPU.", "r²SCAN single point with band energies, 2 runs (24 atoms, 18 k-points): 1.8 min (bands at 91 k-points) and 3.9 min (bands at 197 k-points) on 16 vCPUs.", "r²SCAN single point with band energies, 3 runs (24 atoms, 18 k-points): from 23 s (bands at 1 k-point) to 32 s (bands at 3 k-points) on 4 vCPUs (AMD EPYC), summing to 86 s.", "Together these used 97 vCPU-minutes and 2.5 min of an H100."]}}